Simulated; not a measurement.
{"formula": "RbTlCoBr4", "space_group": "P2_1/m", "property": "magnetic ordering temperature, exchange couplings and magnons", "method": {"name": "r²SCAN+U+rVV10 (U = 2.3 eV on Co) fit to collinear orders' energies, with a classical Monte Carlo", "program": "The DFT code and UppASD 6.0.2", "known_error": "On oxides and fluorides with a U it was mostly too low, and came within a quarter of the measured ordering temperature for 7 of 9 in our first test but only 1 of 11 in a second, where it gave 0.1 to 2 times the measured one, and it was far too high for a ferromagnetic iodide."}, "notes": ["These values belong to the calculated collinear order, which may well not be the real one, and another order would have others.", "The couplings are from the energies of collinear orders, with the relaxed crystal held. 15 runs were made, in cells of up to 28 atoms. The k-meshes have 12 to 24 points.", "The Curie–Weiss temperature is much rougher than an ordering temperature, and can have the wrong sign where couplings compete.", "A coupling's neighbours are the number of such pairs that an atom of its first site has, on average.", "With the same couplings, quantum spins S would have mean-field and Curie–Weiss temperatures (S + 1)/S times as large as these classical ones.", "With a U the couplings and magnons may still be too strong. Classical spins order too low, which can hide that in the temperature.", "The values leave out spin–orbit coupling.", "The remaining notes are on the crystal's structure and ground state.", "In our tests on five chlorides and bromides, the gap in r²SCAN with a U was up to 1.5 eV too narrow.", "r²SCAN+U+rVV10 can choose the wrong magnetic order, or give one to a crystal that really has none."], "caution": "Some of these results are doubtful; see the notes after them.", "structure": {"cell": {"a": 7.079, "b": 7.313, "c": 9.435, "beta": 109.57}, "sites": [["Rb", "2e", 0.1992, 0.25, 0.035], ["Tl", "2e", 0.2938, 0.25, 0.5829], ["Co", "2e", 0.7995, 0.25, 0.2226], ["Br", "2e", 0.5746, 0.25, 0.3641], ["Br", "2e", 0.6417, 0.25, 0.951], ["Br", "4f", 0.0255, -0.0059, 0.291]], "relaxed_in": "r²SCAN+U+rVV10 (U = 2.3 eV on Co)", "starting_structure": "a calculated one from the Alexandria database"}, "values": {"neel_temperature_K": null, "mean_field_temperature_K": null, "curie_weiss_temperature_K": -7.8, "model_keeps_the_order": null, "magnon_bandwidth_meV": null, "mean_spins_with_what_they_induce_μB": {"Co": 3.0}, "chief_couplings": [{"pair": "Co–Co", "distance_Å": 6.09, "neighbours": 2, "spins": "half opposed", "J_meV": -0.1}, {"pair": "Co–Co", "distance_Å": 6.23, "neighbours": 2, "spins": "half opposed", "J_meV": -0.11}, {"pair": "Co–Co", "distance_Å": 6.86, "neighbours": 2, "spins": "half opposed", "J_meV": -0.22}, {"pair": "Co–Co", "distance_Å": 7.31, "neighbours": 2, "spins": "opposed", "J_meV": -0.58}]}, "ground_state": {"method": "r²SCAN+U+rVV10", "program": "dft", "energy_above_hull_meV_per_atom": 8, "magnetic_order": "antiferromagnetic"}, "notes_on_the_results": {"notes": ["They are fitted to E = −Σ J e·e over pairs of unit vectors, so a positive J favours parallel spins. There are 6 couplings, out to 8.6 Å, which take in those of longer bonds. Of the couplings, 2 are too small to tell from none, and taken as none. The fit misses the energies by 0.06 meV per spin, where those energies span 1.7 meV per spin. So large a misfit could hide weak couplings that matter, so the results are rough.", "All of one atom's couplings add up to: Co +1.16 meV. In such a sum each counts as positive where it favours this order. In the model, parallel spins lie 1.6 meV per spin above this order, with the structure held.", "Cooled in UppASD, the model ends in a spiral or canted state, 0.04 meV per spin below this order. That gain is 6.5% of the cooled state's energy. In that state the Co–Co pairs at 6.86 Å that are parallel in this order have a mean cosine of −0.17, and the Co–Co pairs at 6.86 Å that are opposed in this order have a mean cosine of −0.17. The gain is under twice what the fit misses its own energies by, so it doesn't show which state is really lower.", "In a classical Monte Carlo (UppASD) the cooled state orders at 1.2 K, against 4.7 K in mean field. Since that state isn't the collinear order that was calculated, neither of its temperatures is given as a value."]}, "run_times": {"this_property": ["r²SCAN+U+rVV10 single point, 13 runs (28 atoms, 12 k-points, spin-polarised): 15 to 34 s each on 16 vCPUs (Intel Xeon), summing to 4.8 min.", "r²SCAN+U+rVV10 single point, 2 runs (14 atoms, 24 k-points, spin-polarised): 31 to 41 s each on 4 vCPUs (Intel Xeon).", "UppASD, classical Heisenberg Monte Carlo temperature scan with the model's ground state (4 spins and 16 couplings per cell, supercells of some thousands of spins): 40 s on 16 vCPUs (AMD EPYC).", "Together these used 92 vCPU-minutes."]}}